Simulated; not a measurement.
{"series": "β-Hydride elimination from iPr in Ti(iPr)Z3, in the gas", "what_changes": "the ligand Z, which stays", "about": "These values are gathered from the members' own records, and the series may have further members that aren't given here. A pair of members is compared in the methods that have both. The methods disagree on it if two put it in opposite orders, each by more than any stated margin, and it's otherwise too close to tell if one is within that margin. Signs are counted likewise. A percentage is null where the mean size is within the margin. Agreement between methods doesn't show that they're right.", "quantities": [{"quantity": "the reaction's enthalpy at 298 K, in kJ/mol", "methods_and_checks": ["Single points, in Gaussian bases, on PBE0-D3(BJ) structures, with shared vibrational and spin–orbit terms. CCSD(T) is in a triple-zeta basis, with MP2's correction to quadruple zeta. A member may never have been made. The check that follows covers only the members that are marked as within it. On 16 measured enthalpies of reductive elimination (of H2, CH4, SiH4 or a halogen, mostly from groups 13 and 14), ωB97M-V is off by a mean of 11 kJ/mol (3.7%), and passes the marks that were set beforehand."], "members": [{"member": "Ti(iPr)4 (Z = iPr, isopropyl)", "ωB97M-V": 113.3, "PBE0-D3(BJ)": 128.5, "r²SCAN-D4": 121.9, "ωB97M(2)": 118.7, "CCSD(T)": 117.8}, {"member": "Ti(iPr)Cl3 (Z = Cl)", "ωB97M-V": 136.3, "PBE0-D3(BJ)": 153.5, "r²SCAN-D4": 148.7, "ωB97M(2)": 143.5, "CCSD(T)": 143.9}, {"member": "Ti(iPr)(NMe2)3 (Z = NMe2, dimethylamido)", "ωB97M-V": 99.6, "PBE0-D3(BJ)": 113.8, "r²SCAN-D4": 106.4, "ωB97M(2)": 102.1, "CCSD(T)": 103.3}, {"member": "Ti(iPr)(OMe)3 (Z = OMe, methoxo)", "ωB97M-V": 108.0, "PBE0-D3(BJ)": 123.5, "r²SCAN-D4": 119.4, "ωB97M(2)": 112.2, "CCSD(T)": 114.8}], "agreement": {"margin": 4.0, "all methods": {"on_each_member's_sign": {"agree": 4, "disagree": 0}, "on_each_pair's_order": {"agree": 5, "disagree": 0, "too_close_to_tell": 1}}, "PBE0-D3(BJ) against ωB97M-V": {"on_each_member's_sign": {"agree": 4, "disagree": 0}, "on_each_pair's_order": {"agree": 6, "disagree": 0}, "mean_difference": 15.5, "mean_absolute_difference_as_percent_of_the_mean_size": 13.6, "mean_absolute_difference_in_changes_between_members_as_percent_of_their_mean_size": 8.1}, "r²SCAN-D4 against ωB97M-V": {"on_each_member's_sign": {"agree": 4, "disagree": 0}, "on_each_pair's_order": {"agree": 5, "disagree": 0, "too_close_to_tell": 1}, "mean_difference": 9.8, "mean_absolute_difference_as_percent_of_the_mean_size": 8.6, "mean_absolute_difference_in_changes_between_members_as_percent_of_their_mean_size": 17.0}, "ωB97M(2) against ωB97M-V": {"on_each_member's_sign": {"agree": 4, "disagree": 0}, "on_each_pair's_order": {"agree": 6, "disagree": 0}, "mean_difference": 4.82, "mean_absolute_difference_as_percent_of_the_mean_size": 4.2, "mean_absolute_difference_in_changes_between_members_as_percent_of_their_mean_size": 13.3}, "CCSD(T) against ωB97M-V": {"on_each_member's_sign": {"agree": 4, "disagree": 0}, "on_each_pair's_order": {"agree": 5, "disagree": 0, "too_close_to_tell": 1}, "mean_difference": 5.65, "mean_absolute_difference_as_percent_of_the_mean_size": 4.9, "mean_absolute_difference_in_changes_between_members_as_percent_of_their_mean_size": 12.1}}}, {"quantity": "the saddle point's enthalpy over the separate reactants at 298 K, in kJ/mol", "methods_and_checks": ["Single points, in Gaussian bases, on PBE0-D3(BJ) structures, with shared vibrational and spin–orbit terms. CCSD(T) is in a triple-zeta basis, with MP2's correction to quadruple zeta. A member may never have been made. The check that follows covers only the members that are marked as within it. A check on 9 measured activation energies (of β-hydride elimination from alkyls of B, Al and Ga, and of the decay of SiH4, Si2H6 and GeH4) missed its marks, as only 5 gave a saddle in PBE0. With ωB97M-V added for such saddles, 9 of the same cases give one, and ωB97M-V is off by a mean of 10 kJ/mol (6.3%), and most on Si2H6, whose saddle lies under its products. Its changes between like molecules are 83% off, and too few are clear for a verdict."], "members": [{"member": "Ti(iPr)4 (Z = iPr, isopropyl)", "ωB97M-V": 114.1, "PBE0-D3(BJ)": 122.5, "r²SCAN-D4": 119.3, "ωB97M(2)": 114.4, "CCSD(T)": 112.6}, {"member": "Ti(iPr)Cl3 (Z = Cl)", "note": "In enthalpy the saddle lies below the separate products, so parting those takes more than this barrier.", "ωB97M-V": 133.9, "PBE0-D3(BJ)": 136.3, "r²SCAN-D4": 133.8, "ωB97M(2)": 135.6, "CCSD(T)": 135.4}, {"member": "Ti(iPr)(NMe2)3 (Z = NMe2, dimethylamido)", "ωB97M-V": 146.6, "PBE0-D3(BJ)": 147.2, "r²SCAN-D4": 139.9, "ωB97M(2)": 145.6, "CCSD(T)": 144.9}, {"member": "Ti(iPr)(OMe)3 (Z = OMe, methoxo)", "ωB97M-V": 147.4, "PBE0-D3(BJ)": 147.6, "r²SCAN-D4": 137.7, "ωB97M(2)": 147.4, "CCSD(T)": 147.6}], "agreement": {"margin": 4.0, "all methods": {"on_each_member's_sign": {"agree": 4, "disagree": 0}, "on_each_pair's_order": {"agree": 4, "disagree": 0, "too_close_to_tell": 2}}, "PBE0-D3(BJ) against ωB97M-V": {"on_each_member's_sign": {"agree": 4, "disagree": 0}, "on_each_pair's_order": {"agree": 5, "disagree": 0, "too_close_to_tell": 1}, "mean_difference": 2.9, "mean_absolute_difference_as_percent_of_the_mean_size": 2.1, "mean_absolute_difference_in_changes_between_members_as_percent_of_their_mean_size": 23.4}, "r²SCAN-D4 against ωB97M-V": {"on_each_member's_sign": {"agree": 4, "disagree": 0}, "on_each_pair's_order": {"agree": 4, "disagree": 0, "too_close_to_tell": 2}, "mean_difference": -2.82, "mean_absolute_difference_as_percent_of_the_mean_size": 4.0, "mean_absolute_difference_in_changes_between_members_as_percent_of_their_mean_size": 45.6}, "ωB97M(2) against ωB97M-V": {"on_each_member's_sign": {"agree": 4, "disagree": 0}, "on_each_pair's_order": {"agree": 5, "disagree": 0, "too_close_to_tell": 1}, "mean_difference": 0.25, "mean_absolute_difference_as_percent_of_the_mean_size": 0.6, "mean_absolute_difference_in_changes_between_members_as_percent_of_their_mean_size": 7.5}, "CCSD(T) against ωB97M-V": {"on_each_member's_sign": {"agree": 4, "disagree": 0}, "on_each_pair's_order": {"agree": 5, "disagree": 0, "too_close_to_tell": 1}, "mean_difference": -0.375, "mean_absolute_difference_as_percent_of_the_mean_size": 0.9, "mean_absolute_difference_in_changes_between_members_as_percent_of_their_mean_size": 10.0}}}]}